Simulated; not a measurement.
{"formula": "Mn2GaS4", "space_group": "Fd-3m", "property": "a calculation that gave no result", "of": {"calculation": "magnetocrystalline anisotropy", "settings": {"functional": "r2SCAN", "self-consistent": false}}, "method": {"name": "magnetocrystalline anisotropy, for the crystal as relaxed in r²SCAN", "program": "dft"}, "notes": ["The remaining notes are on the crystal's structure and ground state.", "Without a U, r²SCAN can turn an insulating sulfide or selenide with moments into a metal, as r²SCAN did GaV₄S₈ in our tests, though most such metals had no gap in HSE06 either.", "r²SCAN can give a metal moments that are too large, or that the real one lacks, and can choose the wrong order."], "structure": {"origin_choice": 2, "cell": {"a": 10.213}, "sites": [["Mn", "16c", 0, 0, 0], ["Ga", "8b", 0.375, 0.375, 0.375], ["S", "32e", 0.2446, 0.2446, 0.2446]], "relaxed_in": "r²SCAN", "starting_structure": "a calculated one from the Alexandria database"}, "ground_state": {"method": "r²SCAN", "program": "dft", "energy_above_hull_meV_per_atom": 35, "magnetic_order": "ferromagnetic"}, "notes_on_the_results": {"notes": ["It gave no orbital moments. Spin–orbit coupling is added to the collinear state by second variation. In r²SCAN the spin moments within atomic spheres are Mn 4.10, Ga 0.05 μB. The net spin moment gives μ₀M = 0.79 T. The crystal and its order are cubic, so to second order in the coupling no direction is favoured. The fourth-order constant that is left isn't calculated. In a metal it is usually some hundredths of a MJ/m³, but can be much more where an atom has a large orbital moment. Orbital moments within atomic spheres are all under 0.002 μB. The finest k-mesh has 125 points, with 149 empty bands and a smearing of 0.1 eV."]}, "run_times": {"this_calculation": ["r²SCAN single point with force-theorem magnetic anisotropy (14 atoms, 5×5×5 k-mesh, spin-polarised): 38 s on 4 vCPUs (AMD EPYC)."]}}